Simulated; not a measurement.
{"formula": "Cs6Mn3Cl14", "space_group": "P3", "property": "orbital make-up of the electronic states", "method": {"name": "r²SCAN+U+rVV10 (U = 1.7 eV on Mn), with Löwdin's projections of the states", "program": "our DFT code", "known_error": "In our tests on eleven compounds of Cr to Ni, VASP's U, which acts on other orbitals than our DFT code's, gave the d states 1 to 9 points more of the valence edge, in one made the lowest empty state another band's, and moved the d states' centre up by up to 0.4 eV and the anion's p down by up to 0.6 in the five where those were compared, while another choice of orbitals often changes a share by 10 to 60% of itself."}, "notes": ["Our DFT code projects the states on free atoms' orbitals, made orthogonal by Löwdin's method, and our own script averages over energy, so counts and shares are approximate.", "A shell's centre is the mean energy of the middle 80% of its filled states, over all its element's atoms, and its marks are the means around their 10% and 90% points. Its count includes its share of the bonds, so a formally empty shell has one too.", "Energies are from the valence-band top, and states are counted down to −12 eV, or −17 for Cs 5p and Cl 3p. A shell may have gaps between its marks, so its centre is a mean and needn't be a level. Weight in a distant band can pull a mark far out, and the centre too.", "The U lowers the filled states of the shell that it acts on and raises the empty ones, so these figures depend on its size.", "The shares of the highest filled and the lowest empty state are means over any states that are degenerate with them. Those within 0.3 eV can differ, since a flatter band nearby can outweigh that state.", "The rest of the states lies in shells that aren't named, such as most elements' outer s, or in no orbital, as between the atoms. Most metals' empty p shells aren't projected on, so their neighbours' counts and shares take in part of that weight.", "The empty d shell of Cs isn't projected on, so the other atoms' shares take in part of that weight.", "These states are calculated without spin–orbit coupling, which would split Cs 5p.", "The remaining notes are on the crystal's structure and ground state.", "In our tests on five chlorides and bromides, the gap in r²SCAN with a U was up to 1.5 eV too narrow.", "r²SCAN+U+rVV10 can choose the wrong magnetic order, or give one to a crystal that really has none."], "caution": "The crystal's structure or ground state is in some doubt; see the notes after the results.", "values": {"filled_shells": {"Cs 5p": {"electrons_per_atom": 6.0, "centre_eV": -6.65, "lower_mark_eV": -6.8, "upper_mark_eV": -6.3}, "Mn 3d": {"electrons_per_atom": 5.1, "centre_eV": -2.95, "lower_mark_eV": -5.3, "upper_mark_eV": -0.3}, "Cl 3p": {"electrons_per_atom": 5.6, "centre_eV": -1.88, "lower_mark_eV": -3.7, "upper_mark_eV": -0.8}}, "shares_within_0.3_eV_of_the_valence_band_top_percent": {"Cl 3p": 63, "Mn 3d": 35, "the rest": 2}, "shares_within_0.3_eV_of_the_conduction_band_bottom_percent": {"Cl 3p": 61, "Mn 3d": 35, "the rest": 3}, "shares_of_the_highest_filled_state_percent": {"Cl 3p": 60, "Mn 3d": 38, "the rest": 2}, "shares_of_the_lowest_empty_state_percent": {"Cl 3p": 61, "Mn 3d": 36, "the rest": 4}, "other_spins_edge_below_the_valence_band_top_eV": 0.86, "other_spins_edge_above_the_conduction_band_bottom_eV": 1.76, "top_and_bottom_have_opposite_spins": false}, "structure": {"cell": {"a": 12.214, "c": 6.226}, "sites": [["Cs", "3d", 0.0421, 0.4642, 0], ["Cs", "3d", 0.2904, 0.2086, 0.474], ["Mn", "1a", 0, 0, 0.0313], ["Mn", "1b", "1/3", "2/3", 0.5552], ["Mn", "1c", "2/3", "1/3", 0.7348], ["Cl", "1a", 0, 0, 0.6533], ["Cl", "1b", "1/3", "2/3", 0.1764], ["Cl", "3d", 0.0586, 0.2065, 0.1479], ["Cl", "3d", 0.1896, 0.7316, 0.6678], ["Cl", "3d", 0.4908, 0.2728, 0.9465], ["Cl", "3d", 0.5497, 0.1577, 0.5233]], "relaxed_in": "r²SCAN+U+rVV10 (U = 1.7 eV on Mn)", "starting_structure": "a calculated one from the Alexandria database"}, "ground_state": {"method": "r²SCAN+U+rVV10", "program": "our DFT code", "energy_above_hull_meV_per_atom": 73, "magnetic_order": "ferromagnetic", "kind_of_order_is_decided_in_this_method": false}, "notes_on_the_results": {"notes": ["The highest energy at which Cs 5p holds most of the states is −6.48 eV, and the next band begins 1.10 eV above that.", "The remaining notes are on the crystal's structure and ground state.", "The crystal's relaxation moved far from the starting structure.", "The magnetic order is undecided, since the lowest states are too close to rank with confidence.", "The electrons with a U may settle in several states, and this is the lowest that a search found in this cell."]}, "run_times": {"this_property": ["Our DFT code, r²SCAN+U+rVV10 single point with density of states (23 atoms, 45 k-points, 324-point k-mesh for the density of states, spin-polarised): 8.2 min on 16 vCPUs (Intel Xeon)."]}}